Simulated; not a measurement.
{"material": "amorphous Si₅₇H₃₅C₈ at 2.213 g/cm³", "family": "covalent amorphous films", "design": {"base": "Si", "second": "H", "second_percent": 35, "third": "C", "third_percent": 8, "fourth": null, "fourth_percent": 0, "packing": 102}, "nominal_atomic_percent": {"C": 8.0, "H": 35.0, "Si": 57.0}, "method": "One cell of this glass, which learned potentials quenched from the melt and DFT then relaxed. One cell's values scatter about the glass's. Springs hindered gas molecules from forming while it was hot, and where there is Si they also hinder any O from bonding to C or H. The density is an input. So fast a quench leaves far more dangling bonds than a real film has, and the composition may really crystallise or unmix. VASP then calculated the cells in r²SCAN+rVV10 at one k-point, without spin. A learned potential proposes how the ions follow a strain or a field, and directions in which it slides are pinned. That can leave one cell's modulus a fifth too high. The moduli are Voigt's averages, an upper bound. Neighbours are counted within 0.4 Å of the sum of their covalent radii but not across four-membered rings, and their means are over the atoms other than hydrogen. The mean bond length averages each kind of bond's median, and leaves out bonds to hydrogen. The formation energy is from the elements' crystals and molecules, with no correction. The electrons' responses are plain r²SCAN's. The spectrum is of independent electrons on a finer mesh, with the empty bands raised by HSE06's shift. The index is at 633 nm, from ε∞ in a finite field, with that spectrum's dispersion.", "check_against_measurements": {"summary": "Against measurements on deposited films, at their measured densities, this method's mean error, and its root-mean-square error in a change, were: Young's modulus 15% high and 31% (9 cases, and 4 with no value); index 31% high and 76% (10 cases, and 7 with no value); dielectric constant κ 4% low and 23% (13 cases, and 1 with no value). Over amorphous materials of all sorts, they were 1% high and 2% for 50 bond lengths, and 1% high and 13% for 53 coordination numbers. The index did no better than predicting no change. No formation energy or thermal conductivity was compared.", "properties": {"Young's modulus": {"bar": "missed, with an error in a change of 31%, against a bar of 22% and 143% for predicting no change", "least_change_taken_as_resolved": "37%"}, "dielectric constant κ": {"bar": "missed, with an error in a change of 23%, against a bar of 15% and 40% for predicting no change", "least_change_taken_as_resolved": "27%"}, "mean bond length": {"bar": "missed, with an error in a change of 2.7% among films, against a bar of 2% and 22% for predicting no change", "least_change_taken_as_resolved": "4%"}, "mean coordination number": {"bar": "missed, with an error in a change of 13% (15% among films), against a bar of 10% and 69% for predicting no change", "least_change_taken_as_resolved": "17%"}}, "failed": {"refractive index": "an error in a change of 76%, against a bar of 3.5% and 18% for predicting no change"}}, "caution": "Some of these results are doubtful; see the notes after them.", "atoms_in_the_cell": {"C": 11, "H": 46, "Si": 75}, "density_g_per_cm3": 2.213, "youngs_modulus_gpa": 94.449, "mean_coordination": 4.0, "mean_bond_length_angstrom": 2.276, "formation_energy_ev_per_atom": 0.146, "pressure_gpa": 6.275, "bulk_modulus_gpa": 76.74, "shear_modulus_gpa": 36.47, "failures": [], "structure_from_the_learned_potential": {"cubic_cell_side_angstrom": 11.969, "positions_angstrom": {"C": [[4.978, 3.571, 9.454], [9.2, 3.277, 5.32], [6.208, 2.736, 9.682], [8.521, 0.998, 3.273], [6.958, 6.811, 4.744], [6.325, 6.5, 1.578], [5.791, 2.882, 6.092], [7.31, 4.129, 3.114], [4.676, 11.755, 5.833], [7.447, 3.428, 9.202], [7.704, 11.826, 6.331]], "H": [[9.795, 3.605, 4.471], [11.348, 11.067, 2.688], [8.366, 2.71, 4.937], [5.37, 11.909, 5.02], [6.891, 4.128, 0.25], [5.318, 2.009, 0.651], [7.217, 10.973, 5.87], [7.213, 0.767, 6.0], [4.879, 0.539, 6.577], [4.873, 10.78, 6.258], [6.912, 3.62, 2.239], [5.49, 6.515, 9.67], [8.47, 1.956, 0.904], [6.462, 9.063, 6.116], [4.649, 0.502, 8.406], [8.391, 4.166, 3.009], [8.809, 0.689, 4.266], [8.345, 2.901, 9.517], [9.229, 1.528, 7.341], [4.883, 4.351, 10.211], [6.104, 1.778, 9.184], [5.603, 2.214, 5.255], [6.286, 2.518, 10.747], [5.344, 2.378, 2.974], [7.48, 4.441, 9.596], [7.568, 5.212, 6.956], [8.732, 11.845, 5.985], [10.31, 0.894, 0.791], [8.118, 0.996, 8.769], [3.833, 6.24, 8.677], [8.618, 0.145, 2.61], [7.487, 1.339, 3.278], [9.169, 1.8, 2.928], [4.085, 2.95, 9.488], [8.825, 4.162, 5.832], [4.995, 4.071, 8.482], [6.853, 3.098, 6.133], [10.327, 1.325, 9.027], [4.753, 0.349, 3.386], [7.078, 3.504, 3.964], [6.233, 7.123, 7.369], [5.531, 2.349, 7.006], [4.39, 8.924, 6.957], [7.475, 3.506, 8.117], [8.313, 1.12, 10.702], [7.154, 6.087, 10.978]], "Si": [[2.582, 3.714, 6.222], [1.666, 8.18, 6.377], [4.314, 5.108, 3.807], [11.31, 3.673, 7.783], [1.536, 3.148, 8.205], [1.609, 7.146, 1.977], [4.482, 9.374, 8.367], [7.336, 5.539, 0.369], [0.946, 6.776, 8.116], [2.623, 6.642, 3.968], [11.476, 0.671, 5.316], [9.571, 5.657, 0.934], [6.466, 6.03, 6.4], [1.211, 5.167, 5.036], [9.33, 10.752, 0.272], [10.564, 10.476, 5.21], [11.248, 6.848, 9.789], [3.178, 10.204, 1.875], [10.282, 6.037, 3.115], [9.945, 7.183, 6.627], [11.568, 7.972, 2.67], [11.412, 0.777, 9.875], [1.12, 1.409, 1.253], [3.598, 8.395, 5.062], [1.219, 11.919, 6.78], [6.733, 8.303, 1.33], [0.227, 9.232, 11.62], [11.634, 5.622, 6.619], [4.781, 4.464, 6.01], [4.509, 6.14, 1.403], [10.578, 7.549, 11.929], [2.684, 11.86, 10.598], [8.522, 8.643, 11.911], [10.15, 4.619, 9.528], [7.981, 8.212, 9.709], [2.361, 10.069, 4.006], [5.709, 7.974, 9.691], [8.801, 7.245, 4.585], [8.922, 9.523, 3.835], [1.313, 4.967, 1.364], [2.528, 2.092, 4.506], [10.454, 9.994, 2.151], [2.104, 8.057, 10.805], [1.948, 4.041, 10.245], [2.724, 2.301, 11.635], [5.174, 11.353, 2.362], [0.024, 4.311, 3.241], [10.272, 3.828, 11.694], [9.127, 6.489, 8.693], [10.577, 9.36, 7.217], [2.625, 6.131, 9.533], [0.849, 9.854, 7.693], [0.446, 1.969, 3.491], [6.454, 5.76, 3.287], [8.075, 0.755, 0.146], [3.477, 4.032, 1.03], [1.503, 11.143, 0.544], [0.347, 9.025, 4.609], [5.253, 9.042, 11.674], [2.932, 11.927, 5.258], [6.698, 9.762, 3.134], [7.699, 11.689, 8.183], [5.968, 8.425, 4.87], [4.002, 2.998, 2.999], [11.224, 1.755, 11.967], [10.175, 2.211, 6.461], [9.121, 10.001, 8.844], [10.72, 10.604, 10.4], [0.191, 5.075, 11.249], [5.53, 11.352, 8.832], [1.505, 0.957, 8.826], [2.44, 9.804, 9.371], [3.361, 8.124, 0.786], [5.851, 0.627, 0.575], [4.904, 11.25, 11.002]]}}, "structure_relaxed_by_dft": {"cubic_cell_side_angstrom": 11.969, "positions_angstrom": {"C": [[5.016, 3.547, 9.54], [9.098, 3.39, 5.472], [6.266, 2.736, 9.801], [8.624, 1.064, 3.289], [6.942, 6.782, 4.81], [6.273, 6.512, 1.66], [5.769, 2.72, 6.216], [7.357, 4.068, 3.091], [4.643, 11.626, 5.814], [7.457, 3.38, 9.147], [7.695, 11.798, 6.283]], "H": [[9.718, 3.916, 4.744], [11.334, 11.06, 2.706], [8.321, 2.867, 4.938], [5.346, 11.598, 4.99], [6.83, 4.148, 0.283], [5.084, 1.852, 0.436], [7.219, 10.927, 5.838], [7.191, 0.73, 5.938], [4.966, 0.417, 6.51], [4.678, 10.661, 6.313], [6.954, 3.637, 2.172], [5.626, 6.442, 9.553], [8.461, 2.046, 0.937], [6.501, 9.082, 6.131], [4.656, 0.479, 8.398], [8.443, 4.047, 3.023], [8.781, 0.826, 4.332], [8.387, 2.867, 9.41], [9.227, 1.47, 7.36], [4.8, 4.222, 10.373], [6.144, 1.71, 9.452], [5.474, 2.11, 5.357], [6.436, 2.675, 10.878], [5.209, 2.316, 2.72], [7.52, 4.421, 9.473], [7.534, 5.48, 7.233], [8.728, 11.823, 5.946], [10.293, 0.975, 0.723], [8.092, 0.973, 8.757], [3.929, 6.25, 8.887], [8.891, 0.194, 2.692], [7.573, 1.308, 3.126], [9.251, 1.904, 2.993], [4.15, 2.902, 9.373], [8.653, 4.14, 6.132], [5.118, 4.182, 8.651], [6.843, 2.882, 6.174], [10.345, 1.36, 9.017], [4.842, 0.405, 3.403], [7.035, 3.401, 3.887], [5.911, 7.193, 7.284], [5.551, 2.167, 7.134], [4.374, 8.854, 6.946], [7.371, 3.383, 8.061], [8.366, 1.181, 10.716], [7.006, 6.113, 11.0]], "Si": [[2.573, 3.738, 6.181], [1.708, 8.132, 6.305], [4.468, 4.939, 4.02], [11.332, 3.658, 7.718], [1.545, 3.155, 8.167], [1.512, 7.254, 1.971], [4.495, 9.312, 8.345], [7.244, 5.574, 0.386], [1.054, 6.717, 8.039], [2.914, 6.593, 3.71], [11.439, 0.699, 5.285], [9.517, 5.729, 0.877], [6.38, 6.044, 6.477], [1.308, 5.269, 4.906], [9.303, 10.793, 0.297], [10.575, 10.484, 5.238], [11.394, 6.903, 9.752], [3.174, 10.264, 1.862], [10.19, 6.046, 3.098], [10.03, 7.182, 6.626], [11.459, 7.977, 2.722], [11.439, 0.82, 9.862], [1.166, 1.452, 1.223], [3.619, 8.364, 4.971], [1.2, 11.965, 6.744], [6.725, 8.303, 1.347], [0.219, 9.29, 11.554], [11.713, 5.604, 6.546], [4.821, 4.344, 6.201], [4.399, 6.302, 1.59], [10.558, 7.617, 11.858], [2.722, 11.798, 10.536], [8.497, 8.676, 11.906], [10.147, 4.584, 9.483], [8.034, 8.218, 9.692], [2.356, 10.074, 3.982], [5.767, 7.907, 9.634], [8.777, 7.248, 4.632], [8.91, 9.54, 3.877], [1.161, 5.093, 1.312], [2.514, 2.113, 4.46], [10.415, 9.998, 2.178], [2.055, 8.077, 10.747], [1.96, 3.991, 10.233], [2.899, 2.375, 11.662], [5.19, 11.378, 2.374], [11.962, 4.342, 3.215], [10.198, 3.85, 11.653], [9.239, 6.511, 8.717], [10.636, 9.364, 7.24], [2.636, 6.097, 9.588], [0.92, 9.861, 7.58], [0.419, 1.975, 3.449], [6.495, 5.701, 3.336], [8.105, 0.833, 0.165], [3.334, 4.232, 1.065], [1.52, 11.19, 0.5], [0.353, 9.04, 4.595], [5.231, 8.907, 11.64], [2.916, 11.944, 5.221], [6.687, 9.758, 3.149], [7.684, 11.675, 8.136], [5.971, 8.423, 4.899], [3.941, 3.048, 2.93], [11.263, 1.823, 11.937], [10.121, 2.212, 6.466], [9.145, 10.028, 8.828], [10.694, 10.672, 10.414], [0.161, 5.051, 11.142], [5.53, 11.303, 8.796], [1.535, 0.968, 8.813], [2.44, 9.786, 9.297], [3.273, 8.21, 0.752], [5.871, 0.574, 0.532], [4.954, 11.143, 10.987]]}}, "notes_on_the_results": {"known_limit": "A later test found that the cells of amorphous Si₅₇H₃₅C₈ at 2.213 g/cm³ (a packing of 102) have partly unmixed. On average, Si is 91% of the atoms in a cell's richer half and 34% in the other, where a random mix would give about 64% and 50%. The means over the cells may therefore depend on their size, and needn't be a uniform film's. "}, "run_times": ["melt and quenches on learned NEPs in LAMMPS, and an anneal on PET-MAD-S 1.6, 6 runs (131 to 132 atoms): 5,838 to 6,017 s each on 4 vCPUs (AMD EPYC).", "r²SCAN+rVV10 relaxation in VASP, 6 runs (131 to 132 atoms): 565 to 2,003 s each on 16 vCPUs (AMD EPYC).", "r²SCAN response to a field in VASP, with no result: 111 s on 16 vCPUs (AMD EPYC).", "r²SCAN+rVV10 elastic constants in VASP, 6 runs (131 to 132 atoms): 664 to 1,600 s each on 16 vCPUs (AMD EPYC, Intel Xeon).", "HSE06 levels in VASP, 4 runs (131 to 132 atoms): 90 to 124 s each on 16 vCPUs (AMD EPYC, Intel Xeon).", "r²SCAN optical spectrum in VASP, 4 runs (131 to 132 atoms): 415 to 835 s each on 16 vCPUs (AMD EPYC, Intel Xeon).", "r²SCAN response to a field in VASP, 3 runs (131 to 132 atoms): 1,299 to 3,548 s each on 16 vCPUs (AMD EPYC).", "r²SCAN+rVV10 force constants in VASP, 3 runs (131 to 132 atoms): 480 to 1,042 s each on 16 vCPUs (AMD EPYC, Intel Xeon)."]}